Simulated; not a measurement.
{"formula": "TlPd3O4", "space_group": "Fm-3m", "property": "effective masses", "method": {"name": "r²SCAN without spin–orbit coupling or phonons, as the bare bands' conductivity masses, averaged over each edge's carriers at 300 K", "program": "The DFT code and BoltzTraP2 26.3.1", "known_error": "We have no test on the edges of a gap that may lie between d levels, whose masses depend strongly on the functional."}, "notes": ["The distance to the next band is the least at one k-point, among the states within 0.1 eV of the edge.", "Spin–orbit coupling on its heavy atoms can change the masses markedly.", "Coordinates of k are in the reciprocal axes of the conventional cell.", "The remaining notes are on the crystal's structure and ground state.", "In our tests on compounds of Rh, Ir, Pd, Pt or Au with oxygen or a halogen, the gap in r²SCAN was typically 30 to 50% narrower than HSE06's, which may itself be too wide.", "With spin–orbit coupling a gap in r²SCAN is usually too narrow, so it needn't be nearer the real one than the gap without."], "caution": "Some of these results are doubtful; see the notes after them.", "structure": {"cell": {"a": 9.621}, "sites": [["Tl", "4a", 0, 0, 0], ["Tl", "4b", 0.5, 0.5, 0.5], ["Pd", "24d", 0, 0.25, 0.25], ["O", "32f", 0.1418, 0.1418, 0.1418]], "relaxed_in": "r²SCAN", "starting_structure": "a calculated one from the Materials Project"}, "values": {"electron_mass_mₑ": 2.8, "electron_density_of_states_mass_mₑ": 7.9, "effective_density_of_conduction_states_at_300_K_per_cm3": 5.5e+20, "conduction_bottom_at": "L", "distance_to_the_next_conduction_band_eV": 0.02, "hole_mass_mₑ": 1.6, "hole_density_of_states_mass_mₑ": 2.4, "effective_density_of_valence_states_at_300_K_per_cm3": 9.5e+19, "valence_top_at": "Γ", "distance_to_the_next_valence_band_eV": 0.0}, "ground_state": {"method": "r²SCAN", "program": "dft", "energy_above_hull_meV_per_atom": 0, "magnetic_order": "none"}, "notes_on_the_results": {"notes": ["Two bands meet at the valence top.", "HSE06 puts the conduction bottom near k = (0.39, 0.02, 0.02), so the electrons' masses may differ from these.", "With spin–orbit coupling the conduction bottom is at Γ, so the electrons' masses may differ from these."]}, "run_times": {"this_property": ["r²SCAN single point with band energies, 2 runs (16 atoms, 4×4×4 k-mesh, bands at 16 k-points): 8 to 11 s each on 4 vCPUs (AMD EPYC).", "r²SCAN single point with band energies, 4 runs (16 atoms, 4×4×4 k-mesh): from 7 s (bands at 92 k-points) to 21 s (bands at 320 k-points) on 16 vCPUs (AMD EPYC), summing to 59 s.", "BoltzTraP2, band interpolation and Boltzmann transport (16 atoms, 8 bands, 335 irreducible k-points): 11 s on 4 vCPUs (Intel Xeon).", "Together these used 18 vCPU-minutes."]}}